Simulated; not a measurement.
{"formula": "In8Sn3", "space_group": "C2/m", "property": "electric field gradients and quadrupole couplings", "method": {"name": "r²SCAN", "program": "dft", "known_error": "In our tests on 74 crystals, 83 quadrupole couplings of various elements lay typically 10% from the measured ones, and within 25% four times in five, though small ones can be far off."}, "notes": ["The gradients are for atoms at rest. Vzz is the tensor's principal value of largest size. A coupling is the size of eQVzz/h, for the isotope's tabulated quadrupole moment Q (Stone, IAEA, INDC(NDS)-0833, 2021). A site's number counts its element's sites in the structure's order.", "Spin–orbit coupling is left out, which can move the gradients at and beside In and Sn. In our tests it moved some heavy elements' by next to nothing, and Bi's in Bi₂Se₃ by over half.", "The remaining notes are on the crystal's structure and ground state.", "r²SCAN puts grey tin, the reference for Sn, about 0.1 eV per atom too far below white tin, the metal (against the real difference in Mehl et al., arXiv:2010.07168). So a metal's formation energy can be about 0.1 eV too high for each Sn atom, as our fit to measured intermetallics also finds, with a wide scatter. That changes its energy above the hull only where elemental Sn is a competing phase."], "caution": "Some of these results are doubtful; see the notes after them.", "values": {"sites": {"In1": {"Vzz_1e21_V_per_m2": 6.74, "asymmetry": 0.03, "Vzz_axis": "along c", "isotope": "115In", "quadrupole_coupling_size_MHz": 126, "highest_NQR_line_MHz": 21.0}, "In2": {"Vzz_1e21_V_per_m2": 7.04, "asymmetry": 0.03, "Vzz_axis": "at 87° to its shortest bond (to In)", "isotope": "115In", "quadrupole_coupling_size_MHz": 131, "highest_NQR_line_MHz": 21.9}, "In3": {"Vzz_1e21_V_per_m2": 6.95, "asymmetry": 0.0, "Vzz_axis": "at 88° to its shortest bond (to In)", "isotope": "115In", "quadrupole_coupling_size_MHz": 130, "highest_NQR_line_MHz": 21.6}, "In4": {"Vzz_1e21_V_per_m2": 6.26, "asymmetry": 0.02, "Vzz_axis": "at 86° to its shortest bond (to In)", "isotope": "115In", "quadrupole_coupling_size_MHz": 117, "highest_NQR_line_MHz": 19.5}, "Sn1": {"Vzz_1e21_V_per_m2": 5.81, "asymmetry": 0.36}, "Sn2": {"Vzz_1e21_V_per_m2": 7.08, "asymmetry": 0.2}}}, "structure": {"cell": {"a": 10.237, "b": 4.458, "c": 13.722, "beta": 110.04}, "sites": [["In", "4i", 0.1802, 0, 0.2735], ["In", "4i", 0.2713, 0, 0.9083], ["In", "4i", 0.3634, 0, 0.5426], ["In", "4i", 0.4544, 0, 0.1808], ["Sn", "2a", 0, 0, 0], ["Sn", "4i", 0.0909, 0, 0.6396]], "relaxed_in": "r²SCAN", "starting_structure": "a calculated one from the Alexandria database"}, "ground_state": {"method": "r²SCAN", "program": "dft", "energy_above_hull_meV_per_atom": 61, "magnetic_order": "none"}, "notes_on_the_results": {"notes": ["By Löwdin's projections, In1's p orbital along the axis of Vzz holds 0.51 electrons, and the two across it 0.59 each on average; In2's p orbital along the axis of Vzz holds 0.50 electrons, and the two across it 0.59 each on average; In3's p orbital along the axis of Vzz holds 0.50 electrons, and the two across it 0.59 each on average. These counts move charge from anions to cations, so they compare only between sites with like neighbours, and to about 0.03 electron. In our tests an imbalance of under 0.2 electron followed the gradient poorly.", "At Sn1 and Sn2, a coarser mesh of k-points may change the gradient by up to a quarter, or by 0.04 × 10²¹ V/m² where it is small.", "The remaining notes are on the crystal's structure and ground state.", "The crystal's relaxation moved far from the starting structure."]}, "run_times": {"this_property": ["r²SCAN single point with electric field gradients, 2 runs (11 atoms): 15 s (400 k-points) and 23 s (735 k-points) on 16 vCPUs (AMD EPYC).", "r²SCAN single point (11 atoms, 400 k-points): 22 s on 16 vCPUs (AMD EPYC).", "Together these used 16 vCPU-minutes."]}}